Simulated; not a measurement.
{"formula": "LaRh2Al5", "space_group": "Immm", "property": "plasma frequency and Fermi velocity", "method": {"name": "r²SCAN", "program": "The DFT code and BoltzTraP2 26.3.1", "known_error": "In our tests on 28 metals, its plasma frequencies missed the measured ones by 13% in the median and were mostly too high, most of all in the magnets Fe and FeSn, at 1.7 and 2.6 times the measured."}, "notes": ["BoltzTraP2 interpolated the bands from 645 irreducible k-points. The sums over the Fermi surface are at 300 K, without spin–orbit coupling. The plasma frequency is Drude's, unscreened. All electrons are taken to have one mean free path λ, which isn't calculated. Correlations that make electrons heavier are left out."], "values": {"plasma_frequency_eV": 4.83, "rms_fermi_velocity_1e5_m_per_s": 6.29, "resistivity_times_mean_free_path_1e-16_ohm_m2": 14.0, "lowest_plasma_frequency_eV": 3.65, "highest_plasma_frequency_eV": 5.45, "resistivity_times_mean_free_path_along_best_axis_1e-16_ohm_m2": 10.9, "resistivity_times_mean_free_path_along_worst_axis_1e-16_ohm_m2": 23.0}, "structure": {"cell": {"a": 4.097, "b": 7.223, "c": 9.879}, "sites": [["La", "2a", 0, 0, 0], ["Rh", "4j", 0.5, 0, 0.2618], ["Al", "2d", 0.5, 0, 0.5], ["Al", "8l", 0, 0.188, 0.3418]], "relaxed_in": "r²SCAN", "starting_structure": "a calculated one from the Alexandria database"}, "ground_state": {"method": "r²SCAN", "program": "dft", "energy_above_hull_meV_per_atom": 40, "magnetic_order": "none"}, "notes_on_the_results": {"notes": ["The plasma frequency is 5.45 eV along a, 5.18 along c and 3.65 along b, with a root mean square of 4.83. On their own k-mesh, these sums have 0.41 states per eV and atom at the Fermi level.", "The resistivity times λ is 10.9 × 10⁻¹⁶ Ω m² along a, 12.6 along c and 23.0 along b, with a harmonic mean of 14.0."]}, "run_times": {"this_property": ["r²SCAN single point with band energies (8 atoms, 288 k-points, bands at 98 k-points): 15 s on 4 vCPUs (AMD EPYC).", "r²SCAN single point with band energies, 4 runs (8 atoms, 288 k-points): from 10 s (bands at 320 k-points) to 13 s (bands at 645 k-points) on 16 vCPUs (AMD EPYC), summing to 46 s.", "BoltzTraP2, band interpolation and Boltzmann transport, 3 runs (8 atoms, 6 bands): from 6 s (98 irreducible k-points) to 9 s (244 irreducible k-points) on 4 vCPUs, summing to 23 s.", "Together these used 15 vCPU-minutes."]}}